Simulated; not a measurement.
{"formula": "ThSe", "space_group": "Fm-3m", "property": "orbital make-up of the electronic states", "method": {"name": "r²SCAN+rVV10, with Löwdin's projections of the states", "program": "our DFT code", "known_error": "In our tests on 61 crystals, our DFT code and VASP agreed within 0.05 eV on a centre and 1 point on a share nine times in ten, but another choice of orbitals often changes a share by 10 to 60% of itself, and typically moves a centre by 0.1 eV, or by 0.3 for an early metal's d and 0.7 for a metal's p."}, "notes": ["Our DFT code projects the states on free atoms' orbitals, made orthogonal by Löwdin's method, and our own script averages over energy, so counts and shares are approximate.", "A shell's centre is the mean energy of the middle 80% of its filled states, over all its element's atoms, and its marks are the means around their 10% and 90% points. Its count includes its share of the bonds, so a formally empty shell has one too.", "Energies are from the Fermi level, and states are counted down to −12 eV, or −17 for Th 6d and Se 4p. A shell may have gaps between its marks, so its centre is a mean and needn't be a level. Weight in a distant band can pull a mark far out, and the centre too.", "Densities of states are of both spins, and are converged to about 5%, except beside narrow peaks and in dips. Those at the Fermi level are averaged over about 0.1 eV, so beside a steep edge they take in its tail.", "The rest of the states lies in shells that aren't named, such as most elements' outer s, or in no orbital, as between the atoms. Most metals' empty p shells aren't projected on, so their neighbours' counts and shares take in part of that weight.", "The d shell of Th is wide enough to take in part of the neighbours' states, so its weight in the filled states and at the Fermi level can be too high.", "The f shell of Th is empty in the free atom, so its count is mixed in from other states, and its weight in the filled states and at the Fermi level depends much on the projection.", "These states are calculated without spin–orbit coupling, which would split Se 4p, Th 5f and Th 6d.", "The remaining notes are on the crystal's structure and ground state.", "A real form can lie above another if it is made at high pressure or temperature. DFT can also misrank two forms, as r²SCAN puts rutile above anatase, and hcp Co above bcc."], "structure": {"cell": {"a": 5.922}, "sites": [["Th", "4a", 0, 0, 0], ["Se", "4b", 0.5, 0.5, 0.5]], "relaxed_in": "r²SCAN+rVV10", "starting_structure": "a measured one from the Crystallography Open Database"}, "values": {"filled_shells": {"Th 6d": {"electrons_per_atom": 2.8, "centre_eV": null, "lower_mark_eV": null, "upper_mark_eV": -0.4}, "Th 5f": {"electrons_per_atom": 0.7, "centre_eV": -1.86, "lower_mark_eV": -5.3, "upper_mark_eV": -0.1}, "Se 4p": {"electrons_per_atom": 4.2, "centre_eV": -5.15, "lower_mark_eV": -6.3, "upper_mark_eV": -4.4}}, "states_at_the_fermi_level_per_eV_per_atom": 0.71, "mean_states_per_eV_per_atom_in_ranges_from_the_fermi_level": {"−1.5 to 0 eV": 0.52, "−0.3 to 0 eV": 0.62, "0 to 0.3 eV": 0.67, "0 to 1.5 eV": 1.6}, "shares_at_the_fermi_level_percent": {"Th 6d": 53, "Th 5f": 36, "Se 4p": 3, "the rest": 8}, "states_at_the_fermi_level_per_eV_per_atom_of_its_element": {"Th 6d": 0.75, "Th 5f": 0.51, "Se 4p": 0.039}}, "ground_state": {"method": "r²SCAN+rVV10", "program": "our DFT code", "energy_above_hull_meV_per_atom": 7, "magnetic_order": "none"}, "notes_on_the_results": {"notes": ["Part of Th 6d lies far down, among the s bands, which pull its lower mark down to −9.6 eV, and can pull its centre too, which comes out at −3.41 eV, so neither is given as a value.", "Within 1.5 eV of the Fermi level the density of states, per eV and atom and averaged over about 0.1 eV, is highest (3.21) at the upper end of that range. Within 1.5 eV of the Fermi level it is lowest (0.32) at the lower end of that range.", "The remaining notes are on the crystal's structure and ground state.", "The crystal lies 7 meV per atom above another structure of this formula, one from our own calculations in space group P4/nmm."]}, "run_times": {"this_property": ["Our DFT code, r²SCAN+rVV10 single point with density of states (2 atoms, 10×10×10 k-mesh, 19×19×19 k-mesh for the density of states): 6 s on 4 vCPUs (AMD EPYC)."]}}